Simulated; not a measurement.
{"formula": "Ba2Sr3CaMg2Si4O16", "space_group": "Pm", "property": "band gap", "method": {"name": "HSE06, without phonons or spin–orbit coupling, but for the values that name the coupling", "program": "dft"}, "notes": ["Whether the gap is direct is left open, since the calculated cell is nearly 2 copies of a smaller one, whose bands it folds together."], "structure": {"cell": {"a": 6.969, "b": 5.479, "c": 9.485, "beta": 90}, "sites": [["Ba", "1a", 0, 0, 0], ["Ba", "1b", 0.0003, 0.5, 0.5001], ["Sr", "1a", 0.3411, 0, 0.668], ["Sr", "1a", 0.6612, 0, 0.3333], ["Sr", "1b", 0.341, 0.5, 0.1655], ["Ca", "1b", 0.6681, 0.5, 0.8341], ["Mg", "1a", 0.5004, 0, 0.9987], ["Mg", "1b", 0.5005, 0.5, 0.5017], ["Si", "1a", 0.23, 0, 0.3336], ["Si", "1a", 0.7723, 0, 0.669], ["Si", "1b", 0.2262, 0.5, 0.8332], ["Si", "1b", 0.7723, 0.5, 0.1644], ["O", "1a", 0.0004, 0, 0.3333], ["O", "1a", 0.0016, 0, 0.6675], ["O", "1a", 0.3249, 0, 0.1752], ["O", "1a", 0.6782, 0, 0.8271], ["O", "1b", 0.0016, 0.5, 0.1659], ["O", "1b", 0.3205, 0.5, 0.6749], ["O", "1b", 0.6776, 0.5, 0.3234], ["O", "1b", 0.9941, 0.5, 0.8336], ["O", "2c", 0.3216, 0.2628, 0.9121], ["O", "2c", 0.3242, 0.2375, 0.413], ["O", "2c", 0.6777, 0.2395, 0.5912], ["O", "2c", 0.6781, 0.2641, 0.0836]], "relaxed_in": "r²SCAN", "starting_structure": "a calculated one from the Alexandria database"}, "values": {"band_gap_eV": 6.66, "gap_type": null, "least_direct_gap_eV": null, "band_gap_with_spin_orbit_eV": 6.66}, "ground_state": {"method": "r²SCAN", "program": "dft", "energy_above_hull_meV_per_atom": 7, "band_gap_eV": 5.75, "magnetic_order": "none"}, "notes_on_the_results": {"notes": ["Spin–orbit coupling doesn't change the gap in r²SCAN on this structure, and so is taken not to change HSE06's."], "on_the_method": {"known_error": "In our tests on 19 crystals other than halides to which it gave over 6 eV, HSE06 missed the measured gap, mostly an edge of absorption, by 0.65 eV on average, and was usually too narrow."}}, "run_times": {"this_property": ["HSE06 single point with band energies (28 atoms, 18 k-points, bands at 8 k-points): 49 s on 16 vCPUs (AMD EPYC).", "r²SCAN+SOC single point with band energies (28 atoms, 32 k-points, with a search for the band edges over many further k-points): 2.4 min on 16 vCPUs (AMD EPYC).", "Together these used 51 vCPU-minutes.", "Of these, the runs added for a study of the band edges with spin–orbit coupling (methods run: r²SCAN+SOC) used 38 vCPU-minutes.", "A calculation may also rest on runs that weren't added for it."]}}